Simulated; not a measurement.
{"film": "amorphous In–W oxide (In:W = 14:1)", "defect": "an oxygen vacancy", "series": "Oxygen vacancies in amorphous In–W oxide (In:W = 14:1), from site to site", "method": "Plane-wave PAW DFT in our DFT code, at the one k-point (¼, ¼, ¼) and at the film's own fixed lattice. r²SCAN found the structures, with the middle of a smooth cutoff at 330 eV in the searches and then at 540 eV. HSE06, DD-PBE0 and HISS are single points at those structures, at 510 eV. DD-PBE0 has 1/ε∞ = 0.24 of exact exchange, by the film's calculated ε∞, and HISS is a double range-separated hybrid. An even number of electrons was relaxed without spin, and then tested for a lower magnetic state in r²SCAN, but in the hybrids' single points only at saddles with a narrow gap, and where W has about a fifth or more of r²SCAN's highest filled level. \"HSE06, relaxed\" is no single point, but has each structure converged again in HSE06. At each charge DFT relaxed starting structures about the site, and for a full shell that stayed there a learned potential proposed more. The lowest form at the site was taken, which needn't be the lowest in the cell. Where hops were searched, it then settled, step by step, into any lower minimum that it reaches with its electrons kept, either over less than 0.2 eV or, if that minimum is no hop away, by a way no higher than its lowest hop. Values are for the settled form unless they say otherwise. No search was made for single electrons on one or two W ions, which r²SCAN may not hold. A vacancy lies at that O site of the perfect film which is left over when all O are matched to those by the least movement, so it can move while trapped electrons stay on some of the same metals. An ionised one often settles at another site, and its main level then includes that move. Annealing, which wasn't done, would let an ionised one find lower sites and the glass close up further about it, and so raise its levels. Where no other start held two electrons, some moved metals or an O by 1 to 3 Å to make room for them, and how fast such a form arises is unknown. A formation energy has the Fermi level at the conduction edge, counts O from ½O₂ and H from ½H₂ at rest, and has Kumagai and Oba's correction for a charge's images. A level (q/q′) is the Fermi level at which those charges tie. Levels are counted from the same method's conduction edge in the perfect cell, with its atoms at rest, so a negative one is in the gap and a positive one in the band. That edge is at Γ, from a 2×2×2 mesh. Electrons that spread over more than a quarter of the atoms are the band's, and give no value. Atoms' shares and charges, lengths and harmonic wavenumbers are r²SCAN's. A free energy adds the ideal gas and three modes for each atom that comes or goes, and no other change in the film's vibrations or edges. To see whether the glass itself had relaxed, each full shell's form was undone, with any missing O put back in the best of up to 25 holes. A form one hop away wasn't, and may include such a gain. It's the end of one of the lowest few hops, and others may end lower. A metal counts as bonded to O and to H within 2.65 and 2.45 Å for In and 2.55 and 2.25 Å for W. A bond to O is broken or made if it passes that by 0.15 Å on both sides. Coordinates are in Å from the O, the vacant site, the H or the middle of two H.", "film's_making": "The film is modelled by 6 cubic and periodic cells of 156 atoms, with no surface and no hydrogen of their own. They're fully oxidised (In at +3, W at +6), so no cation dopes them, and they have no carriers. A learned potential cooled each from a melt, at 30 K/ps from 1,900 to 700 K, at no pressure. Its cations began mixed at random, and cells so small can't show whether they would separate. 1 more of this film's cells was dropped for beginning to crystallise. r²SCAN relaxed the cells to zero pressure, though a cube keeps a shear stress, mostly of 1 to 2 GPa, and aged them: it put a vacancy (neutral, and +2) or a proton at each O, or a hydride beside each metal atom, relaxed, undid that and relaxed again, and kept forms that were over 0.04 eV lower with no O–O or metal–metal bond. A wider search can still find lower ones. A sputtered or ALD film isn't made so, and its structure may differ.", "known_errors": "A random sample of defects was repeated, across some tens of amorphous oxides of In or Sn with various other cations. At the same structures, 34 r²SCAN levels differed in VASP by 0.03 eV, and 70 formation energies by 0.05 (root mean squares; 2 and 4% of the gap). From each method's conduction edge, 136 levels lay on average 0.53 eV higher in r²SCAN than in the RPA with G₀W₀'s edge, and 0.38 higher in HSE06 (20 and 14% of G₀W₀'s gap). DD-PBE0's and HISS's differed from the RPA's by 2 and 4% of it (root mean squares), though their gaps are 19 and 23% wider. None of those was a one-electron level, or that of a hydroxyl's own search. The following tests are of the same methods in amorphous In–Ga–Zn oxides, and not in this film. At 34 sites r²SCAN's search was repeated with twice the effort and another seed. Of their 60 forms, 49 kept their energy within 0.05 eV. Seven came out lower, by up to 0.4 eV (about 30% of r²SCAN's gap), and four higher, by up to 0.75. Forms in five compositions were relaxed again in cells eight times as large, in r²SCAN at the lower cutoff and with no new search. Some bare vacancies then gave their electrons to the band, and fell by 0.4 to 1.5 eV (30% of r²SCAN's gap or more), so the small cell can hold forms that a film wouldn't. They were all three neutral ones whose filled level lay within 0.3 eV of the conduction edge, three of 13 from there to 0.7, and seven of nine at +1 within 0.6, but none of 13 deeper forms. With electrons kept at the defect, 39 levels moved by 0.05 eV (root mean square; 4% of that gap), and 81 formation energies by 0.06, but 20 others, in which more than five atoms move over 0.5 Å, by 0.18 (15%). Where the ionised vacancy barely stays at its site, how far it settles depends on the search. ", "lab_check": "Nothing that this method gives for defects in this film has been checked against measurements. Against six measured amorphous oxides with Sn or Mg, HSE06's gaps were on average 31% too narrow, and HISS's and DD-PBE0's 12 and 15% off (root mean squares). What follows is of the same method in oxides of In, Ga and Zn alone. We found no measured thermodynamic level or formation energy of this defect in an amorphous film, so those and their trends with composition are unchecked. In crystalline ZnO, each method makes the vacancy deep, with no stable +1 charge, as is observed. Its filled level's depth there was 32% (1.0 eV) less than its absorption peak's energy in HSE06, which misses our bar of 0.8 eV, and 9 to 11% less in DD-PBE0 and HISS. With no bar set, 53 neutral vacancies' filled levels in amorphous InGaZnO₄ were compared with the mean optical depths of states in two sorts of transistor, which were put down to vacancies only by comparison with DFT. On average HSE06's were 17 and 31% too shallow, DD-PBE0's 36 and 13% too deep, and HISS's within 15%. HSE06's gap of amorphous InGaZnO₄ is 21% under measured ones, and DD-PBE0's and HISS's are 8 to 9% over.", "cell": {"atoms": "In56 W4 O96", "side_Å": 12.72, "film's_density_g/cm³": 7.04}, "site": "cell 2, site 102 (In4), an O that was chosen at random, apart from its cell's others", "that_O_in_the_perfect_film": {"its_metals_(and_how_many_O_each_has)": "In at 2.12 Å (6 O), In at 2.12 Å (5 O), In at 2.15 Å (7 O), In at 2.34 Å (6 O)", "Bader_charge_e": -1.27, "electron's_potential_energy_over_the_mean_at_O_eV": 0.06, "atoms_within_3.5_Å_xyz": "O 0.00 0.00 0.00; In -0.87 1.69 -0.93; In -1.74 -1.08 0.56; In 1.35 -0.74 -1.50; In 1.72 0.69 1.42; O 1.22 2.35 0.23; O 0.76 1.41 -2.29; O -0.11 0.52 2.76; O 2.70 -0.91 0.25; O 0.12 -2.62 -1.15; O -0.54 -2.11 1.91; O -2.61 0.70 1.07; O -1.99 0.23 -2.17; In -1.29 -1.87 -2.64"}, "cell's_gap_eV": {"r²SCAN": 1.27, "HSE06": 2.22, "DD-PBE0": 2.82, "HISS": 3.14, "HSE06, relaxed": 2.28}, "calculated_static_permittivity_in_the_correction": 18.3, "charges": [{"charge": "+2", "starting_structures": "27, of which 1 went to another place or bonding", "has_settled_at_another_O_site": {"its_metals_(and_how_many_O_each_has)": "In at 2.14 Å (6 O), In at 2.18 Å (6 O), In at 2.28 Å (7 O), In at 2.43 Å (6 O)", "Bader_charge_e": -1.3, "electron's_potential_energy_over_the_mean_at_O_eV": 0.58}, "from_the_chosen_site_Å": 2.86, "film's_change": {"furthest_move": "O by 2.02 Å", "move_over_0.5_Å": "8 O and 6 In", "bonds_broken": "13 In–O", "bonds_made": "10 In–O"}, "atoms_within_3.5_Å_xyz": "O -0.61 1.91 0.28; In -1.72 0.85 -1.38; In 1.77 -1.57 -0.26; In 1.28 2.01 -0.56; O 0.30 1.24 -2.33; O -2.62 -0.03 0.45; O 2.54 0.29 -0.82; O 0.13 -2.72 -0.09; O -1.64 -1.35 -1.75; In -1.92 -2.24 0.18; O -0.31 0.58 2.91; In -1.93 1.37 1.86; O 1.55 -1.61 2.11; O 2.26 1.73 1.47", "formation_energy_eV": {"r²SCAN": 1.59, "HSE06": 1.56, "DD-PBE0": 2.13, "HISS": 2.57, "HSE06, relaxed": 1.68}, "of_which_the_images'_correction_in_r²SCAN_eV": 0.21, "formation_energy_at_the_chosen_site,_before_it_settles_eV": {"r²SCAN": 2.0, "HSE06": 1.97, "DD-PBE0": 2.53, "HISS": 2.96, "HSE06, relaxed": 2.08}}, {"charge": "+1", "starting_structures": "3, of which 3 gave electrons to the conduction band", "no_form": "r²SCAN found none here, and the hybrids weren't tried."}, {"charge": "0", "starting_structures": "34, of which 27 gave electrons to the conduction band", "trapped_electrons": {"of_the_highest_filled_level": "In with 3 O has 15% (and gains 0.50 e), In with 5 O has 11% (and gains 0.37 e)", "closest_of_those_metals": "In–In at 2.90 Å, against 3.26 in the perfect film"}, "film's_change": {"furthest_move": "O by 0.44 Å", "bonds_broken": "2 In–O", "bonds_made": "1 In–O"}, "atoms_within_3.5_Å_xyz": "In -1.48 -0.93 0.35; In -0.89 1.63 -0.88; In 1.48 -0.74 -1.55; O 2.29 -0.81 0.37; O 1.13 2.20 0.30; In 1.89 0.78 1.65; O 0.80 1.29 -2.22; O 0.17 -2.48 -1.10; O -0.04 0.49 2.68; O -0.52 -2.06 1.85; O -2.63 0.63 1.15; O -1.91 0.22 -2.25; In -1.25 -1.87 -2.66", "trapped_electrons'_Kohn–Sham_level_eV": {"r²SCAN": -0.04, "HSE06": -0.37, "DD-PBE0": -0.92, "HISS": -0.65, "HSE06, relaxed": -0.75}, "formation_energy_eV": {"r²SCAN": 3.38, "HSE06": 3.11, "DD-PBE0": 3.14, "HISS": 3.68, "HSE06, relaxed": 3.08}}], "level_(+2/0)_from_the_conduction_edge_eV": {"r²SCAN": 0.89, "HSE06": 0.78, "DD-PBE0": 0.51, "HISS": 0.55, "HSE06, relaxed": 0.7}, "stable_charge_at_the_conduction_edge,_before_any_hop": {"r²SCAN": "+2", "HSE06": "+2", "DD-PBE0": "+2", "HISS": "+2", "HSE06, relaxed": "+2"}, "those_methods_agree_on_it": true, "levels_with_every_charge_at_the_chosen_site_eV": {"(+2/0)": {"r²SCAN": 0.69, "HSE06": 0.57, "DD-PBE0": 0.3, "HISS": 0.36, "HSE06, relaxed": 0.5}}, "notes": ["At charge 0, in r²SCAN, the highest filled level lies over the conduction edge or within 0.3 eV of it, so in a larger cell the band may take its electrons.", "At charge 0, r²SCAN's search found a way under 0.2 eV high on which it gives electrons to the conduction band."], "note_on_the_runs": "A run of rough relaxations has up to four, with the time of all and the steps of the longest.", "run_times": ["rough r²SCAN relaxations of a search, in our DFT code, 29 runs (155 to 156 atoms): 131 to 1,096 s each on 4 vCPUs (AMD EPYC, Intel Xeon).", "relaxations with a learned potential, and not DFT, 2 runs (155 atoms): 7 s each on one shared H100.", "r²SCAN relaxation and single point, in our DFT code, 4 runs (155 to 156 atoms): 262 to 1,050 s each on 8 vCPUs (AMD EPYC, Intel Xeon).", "single points in HSE06, DD-PBE0, HISS, with the search for lower states, in our DFT code, 4 runs (155 to 156 atoms): 44 to 58 s each on one H100.", "HSE06 relaxation and single point, in our DFT code, 4 runs (155 to 156 atoms): 22 to 34 s each on one H100.", "the molecule O₂ in each method, in our DFT code (2 atoms): 331 s on 8 vCPUs (AMD EPYC 9755).", "r²SCAN force constants by finite differences, in our DFT code (156 atoms): 228 s on 8 vCPUs (AMD EPYC).", "single points in r²SCAN, HSE06, DD-PBE0, HISS, with the search for lower states, in our DFT code (156 atoms): 179 s on one H100.", "single points in HSE06, with the search for lower states, in our DFT code (156 atoms): 39 s on one H100."]}